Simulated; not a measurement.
{"formula": "TiSn4O10", "space_group": "P-1", "property": "surface energy and band edges", "of": {"face": "(1 1 2)", "termination": "5 O, with Ti2Sn8O10 at 1.28 Å beneath it as cut"}, "method": {"name": "r²SCAN on a slab, with HSE06 for the band edges that are marked so", "program": "dft", "known_error": "In our tests on ten faces, ionisation energies were on average 0.4 eV off in HSE06 and 0.8 in r²SCAN, and up to 1.1 and 1.7 too low (MgO), and seven faces' affinities 0.3 and 0.4 eV off on average, and up to 0.9 and 1.2; the surface energy is untested."}, "notes": ["The band edges are the crystal's own, and leave out the face's states in the gap.", "The cut breaks 9.5 Sn–O (2.05 to 2.07 Å) bonds per nm², for the two new faces together.", "The slab is bare and stoichiometric. A learned potential (PET-OMat) chose its cut and starting positions, from which r²SCAN relaxed it, with its middle held. A reconstruction may have been missed.", "The values leave out spin–orbit coupling.", "The remaining notes are on the crystal's structure and ground state.", "The gap in r²SCAN is typically 20 to 30% too narrow, by our tests."], "caution": "Some of these results are doubtful; see the notes after them.", "structure": {"cell": {"a": 4.732, "b": 5.679, "c": 13.373, "alpha": 78.88, "beta": 89.95, "gamma": 89.94}, "sites": [["Ti", "2i", 0, 0.3982, 0.8014], ["Sn", "1a", 0, 0, 0], ["Sn", "1e", 0.5, 0.5, 0], ["Sn", "2i", 0, 0.7963, 0.6016], ["Sn", "2i", 0.4977, 0.3003, 0.6025], ["Sn", "2i", 0.4998, 0.1015, 0.1995], ["O", "2i", 0.1895, 0.3236, 0.9343], ["O", "2i", 0.1914, 0.5253, 0.3325], ["O", "2i", 0.1911, 0.7026, 0.7435], ["O", "2i", 0.1907, 0.9063, 0.142], ["O", "2i", 0.1909, 0.1184, 0.5399], ["O", "2i", 0.2937, 0.2161, 0.7413], ["O", "2i", 0.2939, 0.4177, 0.1385], ["O", "2i", 0.3067, 0.6175, 0.5387], ["O", "2i", 0.3121, 0.0229, 0.3395], ["O", "2i", 0.3115, 0.8219, 0.9409]], "relaxed_in": "r²SCAN", "starting_structure": "a calculated one from the Materials Project", "slab": {"atoms": 180, "thickness_A": 20.1, "surface_cell": {"a": 7.39, "b": 14.29, "gamma": 87.4}}}, "values": {"surface_energy_J_per_m2": 1.14, "ionisation_energy_eV": 7.8, "electron_affinity_eV": 5.19, "ionisation_energy_hse06_eV": 8.67, "electron_affinity_hse06_eV": 4.97, "gap_at_face_eV": 1.94, "filled_surface_states_above_valence_top_eV": 0.34, "empty_surface_states_below_conduction_bottom_eV": 0.33, "tensile_surface_stress_averaged_over_directions_N_per_m": 0.8, "outer_atoms_move_out_from_slab_middle_A": {"O": 0.01}}, "ground_state": {"method": "r²SCAN", "program": "dft", "energy_above_hull_meV_per_atom": 21, "magnetic_order": "none"}, "notes_on_the_results": {"notes": ["The surface stress isn't converged with thickness: a thinner slab gives 1.4 N/m."]}, "run_times": {"this_property": ["The learned potential PET-OMat, first guess at the structure, which DFT may not use (30 atoms): 10 s on 4 vCPUs (AMD EPYC).", "The learned potential PET-OMat, screening and relaxations of candidate slabs, 3 runs (at most 128 atoms): from 2.1 min (1 face) to 14 min (16 faces) on 16 vCPUs (AMD EPYC), summing to 19 min.", "r²SCAN relaxation in a fixed cell, 6 runs (cell with vacuum): from 64 s (90 atoms, 8 k-points, 6 steps) to 2.8 min (180 atoms, 6 k-points, 7 steps) on 16 vCPUs (AMD EPYC), summing to 13 min.", "r²SCAN single point, 13 runs: from 12 s (30 atoms, 60 k-points) to 2.2 min (150 atoms, 10 k-points, cell with vacuum) on 16 vCPUs (AMD EPYC), summing to 12 min.", "r²SCAN single point with band energies, 4 runs: from 8 s (30 atoms, 32 k-points, bands at 1 k-point) to 5.8 min (150 atoms, 10 k-points, bands at 22 k-points, cell with vacuum) on 16 vCPUs (AMD EPYC), summing to 14 min.", "r²SCAN single point with band energies (30 atoms, 24 k-points, bands at 1 k-point): 15 s on 4 vCPUs (AMD EPYC).", "HSE06 single point (30 atoms, 32 k-points): 34 s on 16 vCPUs (AMD EPYC).", "HSE06 single point, 3 runs (cell with vacuum): from 2.2 min (120 atoms, 2 k-points) to 2.5 min (90 atoms, 3 k-points) on 16 vCPUs (AMD EPYC), summing to 7.0 min.", "Together these used 17 vCPU-hours.", "These runs were for 3 cuts of its faces together."]}}